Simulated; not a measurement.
{"formula": "Al4Si2O8(OH)F3", "space_group": "Pc", "property": "spin–orbit splittings at the band edges", "method": {"name": "r²SCAN with spin–orbit coupling", "program": "dft", "known_error": "In our tests on 11 semiconductors with no atom heavier than tellurium, r²SCAN's split-off energies were typically 5% under the measured ones (in Carrier and Wei, arXiv:cond-mat/0403409), while its gaps are usually too narrow, and its spin splittings have had only one test against measurement (Sakano et al., arXiv:1205.3005)."}, "notes": ["The bands, and so the gap, were made self-consistent with spin–orbit coupling, with no atom moved.", "The remaining notes are on the crystal's structure and ground state.", "The gap in r²SCAN is typically 20 to 30% too narrow, by our tests."], "structure": {"cell": {"a": 4.663, "b": 8.843, "c": 9.594, "beta": 119.05}, "sites": [["Al", "2a", 0, 0.1193, 0], ["Al", "2a", 0.0221, 0.3809, 0.8355], ["Al", "2a", 0.3333, 0.1193, 0.3378], ["Al", "2a", 0.6874, 0.3814, 0.5002], ["H", "2a", 0.8356, -0.0029, 0.7564], ["Si", "2a", 0.3591, 0.1925, 0.6679], ["Si", "2a", 0.6587, 0.3111, 0.1676], ["O", "2a", 0.0405, 0.0033, 0.8542], ["O", "2a", 0.0514, 0.2811, 0.6673], ["O", "2a", 0.3174, 0.0063, 0.6686], ["O", "2a", 0.3129, 0.2631, 0.0108], ["O", "2a", 0.3929, 0.2417, 0.5114], ["O", "2a", 0.6278, 0.2612, 0.3253], ["O", "2a", 0.7019, 0.2421, 0.8264], ["O", "2a", 0.7193, 0.4941, 0.1682], ["O", "2a", 0.9635, 0.219, 0.1665], ["F", "2a", 0.3539, 0.498, 0.3605], ["F", "2a", 0.6683, 0.003, 0.4814], ["F", "2a", 0.9687, 0.4988, 0.9748]], "relaxed_in": "r²SCAN", "starting_structure": "a calculated one from the Materials Project"}, "values": {"r²SCAN_gap_without_the_coupling_eV": 6.71, "r²SCAN_gap_with_the_coupling_eV": 6.71, "valence_top_at": "Γ", "conduction_bottom_at": "Γ", "valence_spin_splitting_meV": 0, "valence_spin_splitting_coefficient_α_eV_Å": "under 0.05", "conduction_spin_splitting_meV": 0, "conduction_spin_splitting_coefficient_α_eV_Å": "under 0.05"}, "ground_state": {"method": "r²SCAN", "program": "dft", "energy_above_hull_meV_per_atom": 4, "magnetic_order": "none"}, "notes_on_the_results": {"notes": ["Without the coupling, neither edge is a threefold level that lies clear of the other bands, so no split-off energy is given.", "Spins at the valence edge: the band's two branches lie within 1 meV of each other. Near Γ they have no splitting that is linear in k, or one with a coefficient under 0.05 eV Å.", "Spins at the conduction edge: the band's two branches lie within 1 meV of each other. Near Γ they have no splitting that is linear in k, or one with a coefficient under 0.05 eV Å."]}, "run_times": {"this_property": ["r²SCAN+SOC single point with band energies (38 atoms, 36 k-points, with a search for the band edges over many further k-points): 2.4 min on 16 vCPUs (Intel Xeon)."]}}